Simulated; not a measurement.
{"formula": "HfZrPdAu", "space_group": "P4mm", "property": "Bader charges", "method": {"name": "r²SCAN, with Bader's analysis of an all-electron density by linearised augmented plane waves (LAPW), on the structure that was relaxed by PAW", "program": "The DFT code, after a first analysis in the DFT code", "known_error": "LAPW is used since a first analysis by PAW showed a very flat density between the atoms. There a small change of the density can create, remove or multiply the electrons outside the atoms, and the DFT code warns that even a small error or strain can change an atom's charge by over 1 e. We give no figure for LAPW's own error, and these values are for one functional, one volume and one k-mesh, and for its default basis. A larger basis can still change or remove a faint maximum."}, "notes": ["A Bader charge is not an oxidation state: in a salt it's usually smaller, and in an alloy it also counts how the atoms share the space.", "Our own script averages the atoms' charges, and gives any maximum of the density on a bond between two like atoms of a non-metal or metalloid to those atoms.", "Electrons between the atoms, as in an electride, count as an atom's unless the density has a maximum there.", "The values leave out spin–orbit coupling."], "values": {"mean_charges_e": {"Hf": 1.08, "Zr": 1.05, "Pd": -0.96, "Au": -1.06}, "mean_basin_volumes_Å3": {"Hf": 16.7, "Zr": 16.7, "Pd": 19.8, "Au": 22.3}, "electrons_outside_the_atoms_per_formula_unit": 0.11}, "structure": {"cell": {"a": 3.446, "c": 6.398}, "sites": [["Hf", "1a", 0, 0, 0], ["Zr", "1b", 0.5, 0.5, 0.3063], ["Pd", "1b", 0.5, 0.5, 0.7898], ["Au", "1a", 0, 0, 0.5396]], "relaxed_in": "r²SCAN", "starting_structure": "a calculated one from the Alexandria database"}, "ground_state": {"method": "r²SCAN", "program": "dft", "energy_above_hull_meV_per_atom": 12, "magnetic_order": "none"}, "notes_on_the_results": {"notes": ["The density has maxima away from the nuclei, whose 0.11 electrons per formula unit belong to no atom.", "Those maxima are faint: on the way to a nearby nucleus the density falls by at most 0.11%. The charges of a formula unit's atoms add up to the electrons outside the atoms, and so depend on them too.", "No other run in this record confirms LAPW's figures."]}, "run_times": {"this_property": ["r²SCAN single point with Bader charges (4 atoms, 2,744 k-points): 35 s on 4 vCPUs (AMD EPYC).", "r²SCAN all-electron LAPW single point with Bader charges (4 atoms, 2,744 k-points): 4.0 min on 4 vCPUs (Intel Xeon).", "Together these used 18 vCPU-minutes."]}}